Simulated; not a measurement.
{"film": "Cu", "face": "Cu(111)", "precursor": "[CuI]3", "co_reactants": ["O2"], "about": "A calculated cycle of thermal atomic layer deposition (ALD), in growth on one face of the film itself, so it says nothing of nucleation on another material. Its values are calculated, and use a measurement only where they say so. The precursor and the process may never have been tried, and volatility wasn't calculated. * marks an adsorbed species, (g) a gas and (s) a solid. Formulas show which atoms are joined, and no multiple bonds.", "caveat": "In rev-vdW-DF2's tests of this slab with Cl, CO and an adatom, a finer k-mesh than the energies' moved an energy of adsorption by up to 0.02 eV (1.4%), a wider cell (where the site was the same) by 0.03 eV (2.2%), and more held layers by 0.04 eV (3.0%), where the percentages are of those energies' mean size.", "series": ["Thermal ALD on Cu(111) with O2, in which the metal's precursor changes", "Thermal ALD on Cu(111) from [CuI]3, in which the co-reactant changes", "Thermal ALD from [CuI]3 and O2, in which the film or its face changes"], "conditions": "[CuI]3 at 10 Pa for 2 s, then O2 at 100 Pa for 10 s, each followed by 5 s in vacuum. Single CuI units are in equilibrium with larger molecules, which are taken to land as such units with no barrier.", "method": {"slab": "The slab was cut from the crystal at rev-vdW-DF2's lattice (a = 3.608 Å), and is 6.2 Å thick, with its lowest 50% of atoms held.", "dft": "Plane-wave PAW DFT in our DFT code. Each adsorbed fragment and each step was calculated alone on a slab about 11 to 14 Å wide. Learned potentials proposed poses and paths, and rev-vdW-DF2 gave the structures and the adsorbates' harmonic vibrations. r²SCAN+rVV10, optB88-vdW and RPBE are single points on those. optB88-vdW is close kin to rev-vdW-DF2, so their agreement shows little. RPBE has no dispersion, and can leave a molecule unbound on those structures, which acts as a false barrier to its landing, so its kinetics means little for bulky precursors.", "network": "The steps were listed by rule: the loss of each ligand, the scissions of small fragments, chosen transfers of H and of ligands, and the ways to volatile products. A step outside that list may be faster. A metal complex or silane that any of our cycles doses is taken only in the pose in which it lands, even where a step makes it on the face. Some have a form that is lower by 0.2 to about 2 eV, so such a step can be far too slow.", "rates": "Harmonic transition-state theory, on the adsorbates' own modes less a saddle's lowest, with those under 50 cm⁻¹ raised to that, and ideal gases with their full entropy. There's no tunnelling, and equivalent paths count once. Diffusion and a molecule's landing in its adsorbed state are assumed to have no barrier. An atom joins or leaves a solid, with no barrier, as a bare adatom. On a flat face a lone one usually lies well above the solid, so the last ligand may leave more easily at a real step or island. A metal atom can also do so with one of the face's O, as at a kink, and in a further run with one halogen. Either can give etching, which may or may not be real. Where DFT's layers of a compound film's own elements, or of Al or Zn, gather into islands, atoms also pass straight between those and the solids, which can speed etching as well as growth, though a step's values are a lone adatom's. Other atoms first have to leave theirs.", "simulation": "Our own mean-field rate equations, with 15 sites a nm² and nothing fitted to measurements, ran from the clean face for up to 100 cycles. Residues can go on building up for thousands, so even a growth that isn't marked as still changing may later fall, or stop. By-products never return, one with a metal, Si or B but no C or H leaves no faster than its vapour pressure in that functional allows (where it isn't also a reactant, and the calculated solids and 100 Pa of O2 can make it up; RPBE's is often many powers of ten above the others', and can give false etching), and the face keeps its structure. In a cycle, residues stay on top and block the face, and a solid that their chemical potentials favour is only noted. The precursor was also run by itself, on the steps that all its cycles on this face share, and once more with its metal's carbides, nitrides, oxides and phosphides free to grow and one atomic layer of the film within reach. Any carbon of its own can also become graphite, with no barrier, in a third such run, and in no other. In those three its own O, and its N except on a nitride, are crowded as its other fragments are. No other solid has a surface of its own, so the model can miss the growth of an oxide that ends a real window. The cycles ended sooner only where they repeated exactly, or were very slow to integrate. Any others are marked as still changing if their deposit varied by over 5% plus 0.005 atoms a nm² in the last 30, unless they swing. A swing's mean can depend on the time steps. Bare foreign adatoms that are under 1e-20 a site name no solid, unless the face also holds islands of them, or bare carbon chains.", "crowding": "A fragment's binding weakens as in DFT's layers of it, or of one with the same two or more atoms other than H, and steeply beyond the densest, which a small cell can make too sharp for a large ligand. Any other, and NH3, is raised by the layer's spreading pressure times its van der Waals footprint, and if it's volatile by at most its binding. Any attraction in DFT's layers is left out, unless single atoms gather into islands. A gas with a calculated vapour pressure counts as volatile above 1e-4 Pa, a sharp switch that can itself start or stop the growth. Only this cycle's own layers lend their curves, so another cycle on this face may crowd the same fragment differently. A molecule that may lie on top of the layer takes almost no room, so one that evaporates slowly can pile up past a layer. A metal complex's saddle is raised as its reactants are, and any other by the mean of its two sides. There are no hydrogen bonds between unlike species, so NH3 and H2O are hindered too much. In 5678 of our rev-vdW-DF2 calculations of a fragment or a saddle in a layer of another, made after this rule was chosen, the mean rise was 0.52 eV, and 0.80 eV by this rule, whose mean error was 0.50 eV (77% of the rises' mean size). 40% of those layers were of O, CO, Cl or F, and 75% on pure metals. A full layer can jam, since a step's products need their whole size in it, which can give a false lack of growth. Growth can be very sensitive to those sizes: making one residue 7% smaller cut one cycle's a hundredfold, and giving fragments that differ only in H their own sizes, in place of one, moved some onsets by over 200 K, in several functionals alike. The model also assumes that H crowds only H, that bare metal atoms crowd only each other, that a co-reactant's own O, N, halogen, Si, B, Al or Zn species crowd only each other (but for O beside a halide or oxide precursor), and that all the rest crowd each other. In DFT's layers those groups do crowd each other. The assumption stands in for a real layer's defects and for reactions on top of it, so the groups' amounts can add up to more than a real face holds. One further run has a single group."}, "checks_against_measurements": ["This model missed our pass mark against published processes (70% of each outcome right, and temperatures within 50 K, better than guessing their median and 75% in order). So did an earlier version, whose cases guided its changes. It ran at its own doses, on flat faces, and is fitted to no case, but wasn't built blind to any. Growth counted, self-limited or not, at any temperature that the paper tried, unless one foreign solid stayed favoured. The figures are rev-vdW-DF2's. Its new cases are too few for a pass. Of 6 processes that grew the metal, it grew it in 3, but all of those are just old cases with one more dose. In 6 that grew an oxide or a nitride, it grew no metal, but nothing else either. For 7 precursors, its temperatures of decomposition were a mean 219 K from the published ones (42% of the absolute temperature; +162 K with its sign), or 120 K (23%; +40 K) if their carbon can become graphite, against 85 K for guessing their median. Many of the published ones are only upper bounds, and one is disputed. On the old cases, which are no test of the changes, it grew the metal in 19 of the 24 that did (RPBE in 4, and rev-vdW-DF2 in 2 if every adsorbate crowds every other), and wrongly in 3 of the 11 that didn't. It was off by 78 K (16%; +58 K) in 18 lowest reported temperatures of growth, against 47 K for guessing, and by 267 K (50%; +255 K) in 8 of decomposition, or 126 K (24%; +37 K) with graphite, against 86 K. Temperatures outside 50 to 650 °C count as those ends, and without graphite 9 of the 15 precursors didn't decompose below 650 °C. Most of the processes that grew the metal burn the ligands of Ru, Rh or Ir, and none confirms the model's growth from a chloride, or of a silicide or an aluminide.", "The model also missed our pass mark on published processes for Co, Cu, Ni, Pt, W and four nitrides, with no silicide or aluminide among them. They were listed beforehand, but the model was then changed after runs on closely related cycles, and a few weren't calculated. In rev-vdW-DF2 it grew the metal in 13 of 15 that did (7 if every adsorbate crowds every other, and 4 in RPBE), though two of those were only a Cu precursor's own decomposition. The count stayed at 13 until more of nitrogen's steps were added, which made it 14, but that came after these results had been seen, so the gain is no test. It grew the metal in just 2 of 12 more that had been set aside as poorer tests. It grew a conducting nitride in 2 of 10 that did, and only from 450 °C. Of 28 that gave an oxide, another nitride or nothing, it wrongly grew the conductor in 11 (4 with that crowding), and nothing in 14. With O₂ or O₃ as the only co-reactant, all 12 processes of Co, Cu, Ni and W really gave oxides, but it gave the metal in 7. It was off by a mean 122 K (23% of the absolute temperature; +89 K with its sign) in 11 lowest reported temperatures of growth, most of all on the nitrides, against 79 K for guessing their median. In 11 temperatures of decomposition, many only bounds and none on Cu or Ni, it was off by 264 K (51%; +264 K), or 135 K (26%; +84 K) with graphite, against 66 K. Those figures count as 650 °C the 2 that didn't grow below that, and the 7 that didn't decompose (1 with graphite).", "Against the tabulated enthalpies of 26 whole reactions of 12 precursors (halides, carbonyls and RuO₄), for each molecule of precursor, the mean absolute error was 1.57 eV (47% of the mean size) in rev-vdW-DF2, 1.59 (47%) in r²SCAN+rVV10, 1.94 (57%) in optB88-vdW and 1.76 (52%) in RPBE. Every one was too far uphill in every method, so the methods' spread doesn't show this error. VASP repeated three of them in all but RPBE, and was a further 0.05 to 0.36 eV uphill (2% to 13% of the error). In rev-vdW-DF2, 93 differences between them of over 0.3 eV (5.1 on average) were 15% off, and 95% had the right sign. So rev-vdW-DF2 missed our pass mark (0.5 eV and 15%). For 3 that burn two precursors' ligands, the mean absolute error was 5.53 eV (8.9% of the mean size) in rev-vdW-DF2, 4.46 (7.1%) in r²SCAN+rVV10, 5.67 (9.1%) in optB88-vdW and 4.88 (7.8%) in RPBE. So rev-vdW-DF2 missed our pass mark (the same).", "Against 15 barriers of small molecules on Ru, Rh, Ir and NiAl, derived from measurements (three are those of functionals that match molecular beams, one of them RPBE), the mean absolute error was 0.41 eV (46% of the mean size) in rev-vdW-DF2, 0.50 (55%) in r²SCAN+rVV10, 0.35 (39%) in optB88-vdW and 0.16 (18%) in RPBE. On average rev-vdW-DF2 put the 7 from the gas 0.56 eV (77%) too low, the 5 splittings on the surface 0.29 eV (31%) too low and the 3 recombinations 0.28 eV (22%) too high. In rev-vdW-DF2, 29 differences between them of over 0.2 eV (0.87 on average) were 58% off, and 86% had the right sign. So rev-vdW-DF2 missed our pass mark (0.2 eV and 25%, with differences under 50% off and 85% right in sign). RPBE met it. Trends between faces are barely tested. No measured case had a halogen, a precursor or a large ligand, or was on Mo or a silicide.", "Against 9 binding energies of H, O and small molecules on Ru, Rh and Ir, derived from measurements, the mean absolute error was 0.33 eV (29% of the mean size) in rev-vdW-DF2, 0.49 (43%) in r²SCAN+rVV10, 0.33 (29%) in optB88-vdW and 0.29 (25%) in RPBE. In rev-vdW-DF2, all of them were too strong. RPBE's error is mostly that of NH₃ and two alkanes, which it binds too weakly or not at all. In rev-vdW-DF2, 7 differences between them of over 0.2 eV (0.61 on average) were 25% off, and 100% had the right sign. So rev-vdW-DF2 missed our pass mark (0.2 eV and 25%, with differences under 50% off and 85% right in sign). Trends between faces are barely tested. No measured case had a halogen, a precursor or a large ligand, or was on Mo or a compound."], "this_network": {"fragments": 7, "steps": {"with a saddle": 3, "dropped, since a fragment of theirs falls apart by itself": 1}, "layers": 2}, "how_steps_are_given": "Each functional's list is the reaction energy and the barrier (electronic, in eV), and log10 of the rate constant per second at 200, 300 and 400 °C. All are for the bare face, and count from reactants that lie apart, so crowding changes them. A rate is the constant times each reactant's coverage, and a landing's is for one site at its dose's pressure. The bonds and the prefactor are rev-vdW-DF2's, and the prefactor goes with the electronic barrier at 300 °C. The lists of fastest steps rank only scissions, chosen transfers and desorption, and not additions or most other reverse steps, which may be faster.", "cycle": {"simulation": "rev-vdW-DF2's at 375 °C", "outcome": "unlimited growth, with solid CuO favoured", "its last cycle's balance for each Cu atom, to two figures, without traces but with side reactions, which an endless supply of gas can make huge": "0.18 [CuI]2(g) + 0.63 CuI(g) → Cu(s) + 0.48 I2(g)", "doubt": "For its gases to leave at 375 °C, the model's crowding has to weaken their binding: I2's by at least 1.3 eV. On a real face they may stay, or react in another way.", "route": "One closed route along that cycle's net flows, for one unit of Cu. Others run beside it, so its net reaction needn't be the balance. On balance this route takes up no O2.", "net": {"reaction": "1/2 [CuI]2(g) → Cu(s) + 1/2 I2(g)", "electronic energy, and free energy at 200, 300 and 400 °C with each gas at 1 bar, in eV": {"rev-vdW-DF2": [-0.52, -0.4, -0.37, -0.35], "r²SCAN+rVV10": [-0.64, -0.51, -0.49, -0.47], "optB88-vdW": [-0.49, -0.37, -0.35, -0.32], "RPBE": [-0.17, -0.04, -0.02, 0.0]}, "agreement": "The functionals agree on the sign at 300 °C, where they differ by up to 0.47 eV, or 153% of its mean size.", "by_other_methods": {"about": "Enthalpy at 298 K, partly from measurement. The gases and the solid's free atoms are in each method, in Gaussians, with rev-vdW-DF2's vibrations. The atoms condense by their elements' measured enthalpies of sublimation (CRC Handbook, 2000), and a compound forms from its elements in rev-vdW-DF2. It has no spin–orbit coupling, whose lowering of a heavy atom would put deposition further downhill. No rate or simulation uses it. Against the tabulated enthalpies of 12 reductions of gaseous halides and oxides by H₂, the mean absolute error was 0.46 eV (20% of the mean size) in ωB97M-V, 0.55 (23%) in ωB97M(2) and 0.35 (15%) in CCSD(T). So ωB97M-V missed our pass mark (0.5 eV and 15%). On the 26 reactions by which the slabs' methods were checked, the mean absolute error was 0.72 eV (21% of the mean size) in ωB97M-V, 0.85 (25%) in ωB97M(2) and 0.32 (9.4%) in CCSD(T). On the 3 that burn ligands, the mean absolute error was 1.68 eV (2.7% of the mean size) in ωB97M-V, 1.68 (2.7%) in ωB97M(2) and 0.32 (2.1%) in CCSD(T) (on the 1 that gave a value). No scored case had Rh or Ir.", "enthalpy_at_25_°C_eV": {"CCSD(T)": -0.08, "ωB97M-V": -0.17, "ωB97M(2)": -0.05}}}, "doses": [{"dose": "[CuI]3", "sum": "1/2 [CuI]2(g) → Cu(s) + 1/2 I2(g)", "steps": [{"step": "[CuI]2(g) → 2 CuI*", "times": "1/2", "rev-vdW-DF2": [-2.97, 0.0, -5.5, -3.3, -1.7], "r²SCAN+rVV10": [-3.61, 0.0, -6.9, -4.4, -2.7], "optB88-vdW": [-2.98, 0.0, -5.6, -3.3, -1.7], "RPBE": [-1.49, 0.0, -4.0, -2.0, -0.6]}, {"step": "CuI* → Cu* + I*", "rev-vdW-DF2": [0.04, 0.12, 11.0, 11.2, 11.4], "r²SCAN+rVV10": [0.05, 0.14, 10.8, 11.1, 11.2], "optB88-vdW": [0.04, 0.12, 11.0, 11.2, 11.4], "RPBE": [0.04, 0.15, 10.7, 11.0, 11.2], "bonds_at_the_saddle": "Cu–I 3.35 Å", "log10_prefactor": 12.3}, {"step": "2 I* → I2(g)", "times": "1/2", "note": "No minimum was found for I2*, whose pieces stand for it.", "rev-vdW-DF2": [3.47, 3.47, -20.9, -14.6, -10.2], "r²SCAN+rVV10": [4.16, 4.16, -28.3, -20.7, -15.4], "optB88-vdW": [3.44, 3.44, -20.6, -14.4, -10.0], "RPBE": [2.46, 2.46, -10.2, -5.8, -2.7], "log10_prefactor": 15.9}, {"step": "Cu* → Cu(s)", "reaction_energy_eV": {"rev-vdW-DF2": -0.81, "r²SCAN+rVV10": -0.97, "optB88-vdW": -0.76, "RPBE": -0.7}}]}]}, "competing_reactions": {"fastest_steps_of_each_reactant_and_ligand": {"CuI*": [{"step": "CuI* → Cu* + I*", "values": "as above"}, {"step": "CuI* → CuI(g)", "rev-vdW-DF2": [2.61, 2.61, -11.3, -6.6, -3.3], "r²SCAN+rVV10": [3.13, 3.13, -16.8, -11.2, -7.2], "optB88-vdW": [2.61, 2.61, -11.3, -6.6, -3.3], "RPBE": [1.72, 1.72, -1.8, 1.2, 3.3], "log10_prefactor": 16.3}], "O2*": [{"step": "O2* → 2 O*", "rev-vdW-DF2": [-2.51, 0.09, 12.3, 12.4, 12.5], "r²SCAN+rVV10": [-2.81, 0.12, 12.0, 12.2, 12.4], "optB88-vdW": [-2.51, 0.08, 12.4, 12.6, 12.6], "RPBE": [-2.35, 0.13, 11.9, 12.1, 12.3], "bonds_at_the_saddle": "O–O 1.74 Å", "log10_prefactor": 13.3}, {"step": "O2* → O2(g)", "rev-vdW-DF2": [0.99, 0.99, 6.3, 8.0, 9.2], "r²SCAN+rVV10": [1.16, 1.16, 4.5, 6.6, 8.0], "optB88-vdW": [1.06, 1.06, 5.6, 7.4, 8.7], "RPBE": [0.18, 0.18, 13.0, 13.1, 13.1], "log10_prefactor": 16.8}]}, "the_precursor_alone": {"about": "One dose and purge of the precursor on the clean face at 400 °C, in rev-vdW-DF2's simulation.", "gases_given_off_less_taken_up_per_nm2": {"[CuI]3(g)": -2.1, "I2(g)": 1.7, "[CuI]2(g)": -0.64, "CuI(g)": -0.59, "I(g)": 0.079, "[CuI]4(g)": -0.0055}, "left_on_each_nm2": {"I*": 4.8}, "doubt": "For its gases to leave at 400 °C, the model's crowding has to weaken their binding: I2's by at least 1.2 eV. On a real face they may stay, or react in another way.", "one_of_its_routes": "[CuI]3(g) → 3 Cu(s) + 3/2 I2(g)", "steps": [{"step": "[CuI]3(g) → 3 CuI*", "rev-vdW-DF2": [-2.55, 0.0, 3.5, 3.5, 3.5], "r²SCAN+rVV10": [-3.31, 0.0, 3.5, 3.5, 3.4], "optB88-vdW": [-2.56, 0.0, 3.5, 3.5, 3.4], "RPBE": [-0.54, 0.0, 3.5, 3.5, 3.0]}, {"step": "CuI* → Cu* + I*", "times": "3", "values": "as above"}, {"step": "2 I* → I2(g)", "times": "3/2", "values": "as above"}, {"step": "Cu* → Cu(s)", "times": "3", "values": "as above"}]}, "by_thermodynamics": {"about": "Each reactant's most favourable overall reaction by itself or with the film, whatever its rate, among the calculated solids and this network's gases, by rev-vdW-DF2's free energy at 300 °C.", "[CuI]3": {"reaction": "[CuI]3(g) → 3 CuI(s)", "electronic energy, and free energy at 200, 300 and 400 °C with each gas at 1 bar, in eV": {"rev-vdW-DF2": [-1.63, -0.72, -0.54, -0.37], "r²SCAN+rVV10": [-2.12, -1.21, -1.03, -0.86], "optB88-vdW": [-1.81, -0.91, -0.73, -0.56], "RPBE": [0.29, 1.19, 1.37, 1.54]}, "agreement": "The functionals disagree on the sign at 300 °C, where they differ by up to 2.40 eV, or 262% of its mean size."}, "O2": {"reaction": "4 Cu(s) + O2(g) → 2 Cu2O(s)", "electronic energy, and free energy at 200, 300 and 400 °C with each gas at 1 bar, in eV": {"rev-vdW-DF2": [-2.82, -2.08, -1.93, -1.79], "r²SCAN+rVV10": [-2.95, -2.21, -2.06, -1.92], "optB88-vdW": [-3.21, -2.47, -2.33, -2.18], "RPBE": [-1.99, -1.24, -1.1, -0.95]}, "agreement": "The functionals agree on the sign at 300 °C, where they differ by up to 1.23 eV, or 66% of its mean size."}}, "decomposition_in_the_gas": {"method": "Single points in Gaussian bases in our DFT code, on PBE0-D3(BJ) structures, for the single steps that a search with the learned potential OrbMol-v2 found likeliest. Saddles have transition-state theory's rates, and bonds that break without one a ceiling, from rejoining at every collision. The rates are for 10 Pa of the vapour in 100 Pa of N2, and are forward ones alone, so less is lost where the products rejoin. Surfaces, chains and routes of several steps aren't counted, and can be far faster. Against 5 measured rates of silanes' and aluminium alkyls' eliminations at high pressure, the rates were off by a mean factor of 18.1 in ωB97M-V, 19.8 in PBE0-D3(BJ) and 86.0 in r²SCAN-D4. As free-energy barriers, in ωB97M-V, 8 differences between them of over 0.2 eV (0.68 on average) were 29% off, and 100% had the right sign. So ωB97M-V missed our pass mark (tenfold, with differences under 50% off and 85% right in sign). No transition metal's rate was checked, nor the slowing at low pressure. These rates aren't in the simulation.", "[CuI]3": {"fastest_at_400_°C": "CuI → Cu + I", "doubts": ["These are the rates of the route through single CuI alone, and neither the vapour's rate nor a ceiling on it: at 300 °C it's mostly oligomers, which may decompose far faster by themselves."], "log10 of the calculated channels' forward rate per second at 200, 300 and 400 °C": {"ωB97M-V": [-33.1, -24.8, -18.9], "PBE0-D3(BJ)": [-33.4, -25.0, -19.1], "r²SCAN-D4": [-36.4, -27.5, -21.3], "ωB97M(2)": [-36.5, -27.6, -21.3]}, "notes_on_the_results": {"doubts": ["The splitting of Cu2I2 or Cu3I3 or Cu4I4 isn't counted as decomposition. In ωB97M-V, under 0.1% of the formula units in 10 Pa are single CuI at 100 °C, and under 0.1% at 400 °C. The total lacks their reactions with each other, and the oligomers' own channels."]}}, "O2": {"fastest_at_400_°C": "O2 → 2 O", "log10 of a ceiling on the calculated channels' forward rate per second at 200, 300 and 400 °C": {"ωB97M-V": [-48.3, -38.7, -32.0], "PBE0-D3(BJ)": [-49.1, -39.4, -32.5], "r²SCAN-D4": [-51.4, -41.2, -34.1], "ωB97M(2)": [-47.9, -38.4, -31.7], "CCSD(T)": [-45.8, -36.6, -30.2]}}}}, "simulated_growth": {"about": "Simulated every 25 °C. Growth is the metal's atoms a nm² in the last cycle, and counts from 0.15. It's unlimited, as in chemical vapour deposition, if it's over 30 or if a dose of the precursor by itself still deposits over a quarter as much after 200 to 1,900 s of it, on the shared steps, which lack any traps or routes that this cycle's add. That deposit may then still be changing, by tenfold or more. What one reactant deposits otherwise is named at about that share, and etching is a net loss of the metal. Such rates assume an endless supply of gas. Self-limited growth needn't be saturated, since the cycle may clear the residues that stop a reactant by itself. A window is where growth is self-limited, the metal's share of the deposit is within 9 at.% of the film's, the precursor doesn't go on depositing with its residues, and no foreign solid is named. One is named only if it's favoured at the end of every dose (in unlimited growth, of the precursor's), among the elements and the incomplete set of compounds, nearly all binary, that were calculated. The face also has to hold over one atom a nm² of each of its foreign elements, even if only in whole ligands, so a solid may be favoured within a window too. Of several, the one that gains most for each of its atoms is named, though another may be more stable. All four functionals put every checked deposition from a halide, a carbonyl or RuO4 too far uphill, by about half of its enthalpy's mean size, so a lack of growth, or etching, may be false even where they agree.", "doubt": "With O2 or O3 alone, all 12 checked published processes of Co, Cu, Ni and W gave oxides, which can't grow in these cycles, so the growth of metallic Cu is probably false. For this halide the functionals may err downhill. rev-vdW-DF2's enthalpy of 1/4 [CuI]4(g) → Cu(s) + 1/2 I2(g) at 25 °C is 0.16 eV, 62% under ωB97M-V's 0.42 (which uses the metal's measured sublimation), and optB88-vdW's is near it. So their growth, above all by the precursor alone, may be false or begin too cold. In rev-vdW-DF2 CuI's dose is over 10,000 times its vapour pressure at 50 to 175 °C, so it would probably just condense there. The model doesn't let it, so any growth there may be false. Near or below the simulated amounts of O*, DFT's layers rebuild the face or react, so their saturation is unsure, and a real face may go on reacting.", "rev-vdW-DF2": {"outcomes": {"50 to 350 °C": "no growth of Cu, with solid CuO favoured", "375 °C": "unlimited growth, with solid CuO favoured", "400 to 550 °C": "unlimited growth, with solid Cu2O favoured", "575 to 650 °C": "unlimited growth"}, "°C": [100, 150, 200, 250, 300, 350, 400], "Cu in a cycle": [0, 0, 0, 0, 0, 0.059, 1.9], "Cu from the precursor alone": [0, 0, 0, 0.0058, 0.1, 0.65, 3.5], "at_350_°C_where_the_cycles_give_no_growth": {"left_on_each_nm2": {"O*": 8.6}, "most_limiting_step": "CuI(g) → CuI*, in the dose and purge of [CuI]3. Its barrier on the bare face is 0.00 eV. Made ten times faster both ways, it raises the growth a few cycles later from 0.059 to 0.58, the most of 2 tried that pile up no residue. Over the last 20 of 200 more cycles the mean growth is 0.58 with that haste, and 0.059 without."}}, "r²SCAN+rVV10": {"outcomes": {"50 to 400 °C": "no growth of Cu, with solid CuO favoured", "425 to 600 °C": "unlimited growth, with solid CuO favoured", "625 to 650 °C": "unlimited growth"}, "°C": [100, 150, 200, 250, 300, 350, 400], "Cu in a cycle": [0, 0, 0, 0, 0, 0, 0.063], "Cu from the precursor alone": [0, 0, 0, 0, 0, 0.034, 0.26], "at_400_°C_where_the_cycles_give_no_growth": {"left_on_each_nm2": {"O*": 8.9}, "most_limiting_step": "[CuI]2(g) → 2 CuI*, in the dose and purge of [CuI]3. Its barrier on the bare face is 0.00 eV. Made ten times faster both ways, it raises the growth a few cycles later from 0.063 to 0.14, the most of 4 tried that pile up no residue. Over the last 20 of 200 more cycles the mean growth is 0.14 with that haste, and 0.063 without."}}, "optB88-vdW": {"outcomes": {"50 to 350 °C": "no growth of Cu, with solid CuO favoured", "375 °C": "unlimited growth, with solid CuO favoured", "400 to 575 °C": "unlimited growth, with solid Cu2O favoured", "600 to 650 °C": "unlimited growth"}, "°C": [100, 150, 200, 250, 300, 350, 400], "Cu in a cycle": [0, 0, 0, 0, 0, 0.067, 1.8], "Cu from the precursor alone": [0, 0, 0, 0.01, 0.14, 0.85, 4.5], "at_350_°C_where_the_cycles_give_no_growth": {"left_on_each_nm2": {"O*": 8.8}, "most_limiting_step": "CuI(g) → CuI*, in the dose and purge of [CuI]3. Its barrier on the bare face is 0.00 eV. Made ten times faster both ways, it raises the growth a few cycles later from 0.067 to 0.66, the most of 2 tried that pile up no residue. Over the last 20 of 200 more cycles the mean growth is 0.66 with that haste, and 0.067 without."}}, "RPBE": {"outcomes": {"50 to 75 °C": "no growth of Cu", "100 to 275 °C": "no growth of Cu, with solid Cu2O favoured", "300 to 450 °C": "unlimited growth, with solid Cu2O favoured", "475 to 650 °C": "unlimited growth"}, "°C": [100, 150, 200, 250, 300, 350, 400], "Cu in a cycle": [0, 0, 0, 0.013, 0.2, 1.6, 8.1], "Cu from the precursor alone": [0, 0, 0.0052, 0.064, 0.5, 2.6, 11], "at_275_°C_where_the_cycles_give_no_growth": {"left_on_each_nm2": {"O*": 7.1}, "most_limiting_step": "CuI(g) → CuI*, in the dose and purge of [CuI]3. Its barrier on the bare face is 0.00 eV. Made ten times faster both ways, it raises the growth a few cycles later from 0.056 to 0.25, the most of 3 tried that pile up no residue. Over the last 20 of 200 more cycles the mean growth is 0.25 with that haste, and 0.056 without."}}, "rev-vdW-DF2, if every adsorbate crowds every other": {"50 to 350 °C": "no growth of Cu, with solid CuO favoured", "375 °C": "unlimited growth, with solid CuO favoured", "400 to 550 °C": "unlimited growth, with solid Cu2O favoured", "575 to 650 °C": "unlimited growth"}, "rev-vdW-DF2, if a metal atom can join or leave the film with one halogen, as at a kink": {"50 to 350 °C": "no growth of Cu, with solid CuO favoured", "375 °C": "unlimited growth, with solid CuO favoured", "400 to 550 °C": "unlimited growth, with solid Cu2O favoured", "575 to 650 °C": "unlimited growth"}}, "one_simulated_cycle": {"about": "Cycle 3 of rev-vdW-DF2's simulation at 375 °C, on each nm². Only the largest amounts are given.", "doses": [{"dose": "[CuI]3", "gases_given_off_less_taken_up": {"CuI(g)": -0.2, "O2(g)": 0.17, "I2(g)": 0.15, "[CuI]2(g)": -0.057, "I(g)": 0.01}, "left_after_its_purge": {"O*": 7.9}}, {"dose": "O2", "gases_given_off_less_taken_up": {"O2(g)": -0.17}, "left_after_its_purge": {"O*": 8.2}}]}, "simulated_window_up_to_400_°C": {"rev-vdW-DF2": "none", "r²SCAN+rVV10": "none", "optB88-vdW": "none", "RPBE": "none", "agreement": "No functional has one.", "rev-vdW-DF2, if every adsorbate crowds every other": "none", "rev-vdW-DF2, if a metal atom can join or leave the film with one halogen, as at a kink": "none"}}